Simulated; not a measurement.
{"formula": "SrBiCuOSe2", "space_group": "P2_1/m", "property": "refractive index and optical absorption", "method": {"name": "r²SCAN with spin–orbit coupling, by independent particles, with the shift that would give HSE06's gap without the coupling, and without excitons, local fields or phonons", "program": "dft", "known_error": "In our tests it missed 15 measured gaps of compounds of Tl, Pb or Bi by 0.4 eV on average, mostly too low, and eight refractive indices were 4% too high."}, "notes": ["Each transition is smeared by 0.1 eV, which limits how well an onset is placed.", "The remaining notes are on the crystal's structure and ground state.", "r²SCAN puts Cu's and Ag's filled d levels too high, so such a compound's gap is typically 0.6 to 1.1 eV too narrow, and can close.", "With spin–orbit coupling a gap in r²SCAN is usually too narrow, so it needn't be nearer the real one than the gap without."], "values": {"refractive_index_at_long_wavelengths": 3.06, "electronic_permittivity": 9.34, "refractive_index_at_589_nm": 3.56, "refractive_index_at_589_nm_by_polarisation": {"at 42° from c": 2.66, "along b": 3.6, "at 18° from a": 4.3}, "birefringence_at_long_wavelengths": 0.892, "birefringence_at_589_nm": 1.641, "abbe_number": null, "onset_of_direct_absorption_at_1_per_μm_eV": 1.58, "onset_above_band_gap_eV": 0.12, "onset_of_direct_absorption_at_10_per_μm_eV": 1.92, "direct_absorption_at_589_nm_per_μm": 16, "efficiency_of_an_ideal_solar_cell_0.5_μm_thick_by_direct_absorption_percent": 28.0}, "structure": {"cell": {"a": 7.664, "b": 4.055, "c": 9.259, "beta": 113.89}, "sites": [["Sr", "2e", 0.1496, 0.25, 0.4122], ["Bi", "2e", 0.6108, 0.25, 0.2031], ["Cu", "2e", 0.8705, 0.25, 0.9679], ["O", "2e", 0.8295, 0.25, 0.4267], ["Se", "2e", 0.131, 0.25, 0.8724], ["Se", "2e", 0.5878, 0.25, 0.71]], "relaxed_in": "r²SCAN", "starting_structure": "a calculated one from the Open Quantum Materials Database"}, "ground_state": {"method": "r²SCAN", "program": "dft", "energy_above_hull_meV_per_atom": 3, "magnetic_order": "none"}, "notes_on_the_results": {"notes": ["Every transition is moved up by 0.64 eV, which without the coupling would make the least direct gap 2.00 eV, as in HSE06. The coupling narrows r²SCAN's least direct gap by 0.42 eV, to 0.94 eV, which the shift makes 1.58 eV. It narrows r²SCAN's band gap by 0.43 eV, and the same change turns the 1.90 eV in HSE06 into 1.47 eV.", "Some polarisation reaches 1 per μm at 1.58 eV, and at 1.94 eV all of them do, a spread of 0.35 eV. The first polarisation lies along b and the last at 44° from c, 90° apart.", "Up to 9 eV, the mean ε₂, smoothed, has peaks of 8.9 at 2.6 eV and 8.8 at 3.9 eV.", "Light of 589 nm lies above the direct gap, so the index there is the real part of a complex one, which we haven't tested and which can change fast with the wavelength. The mean index doesn't rise from 656 nm to 486, where it is 3.56 and 3.53, so it has no Abbe number.", "Sunlight (AM1.5G) offers 30.1 mA/cm² above the band gap of 1.47 eV, of which a film 500 nm thick on a mirror, with no reflection at its front, absorbs 26.0 by direct transitions. With only the radiative loss of a perfect absorber with that gap, a film's efficiency would be 28.0%.", "Without the coupling, by the same functional and shift, absorption would reach 1 per μm at 2.00 eV, which is 0.10 eV above its band gap of 1.90 eV; the spread between polarisations would be 0.41 eV; at 589 nm the absorption would be 8.3 per μm and the index 3.56; a film's efficiency would be 21.4%."]}, "run_times": {"this_property": ["r²SCAN single point (12 atoms, 36 k-points): 17 s on 4 vCPUs (AMD EPYC).", "HSE06 single point with band energies (12 atoms, 60 k-points, bands at 5 k-points): 44 s on 16 vCPUs (AMD EPYC).", "r²SCAN+SOC single point with band energies (12 atoms, 36 k-points, with a search for the band edges over many further k-points): 18 s on 16 vCPUs (AMD EPYC).", "r²SCAN+SOC single point with independent-particle optics (12 atoms, 150 k-points, 1,200-point k-mesh for the optics, 120 empty bands): 27 min on 32 vCPUs (AMD EPYC).", "r²SCAN single point with independent-particle optics (12 atoms, 150 k-points, 1,200-point k-mesh for the optics, 60 empty bands): 2.3 min on 16 vCPUs (AMD EPYC).", "r²SCAN single point with independent-particle optics (12 atoms, 60 k-points, 60 empty bands): 17 min on 4 vCPUs (Intel Xeon).", "Together these used 16 vCPU-hours."]}}